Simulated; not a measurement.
{"formula": "ZnSbF5", "space_group": "Cc", "property": "refractive index and optical absorption", "method": {"name": "r²SCAN by independent particles, moved to HSE06's gap, without excitons, local fields, phonons or spin–orbit coupling", "program": "dft", "known_error": "In our tests on 54 crystals with direct gaps over 1.2 eV, it missed the refractive index measured below the gap by 3% on average, while Abbe numbers were about a quarter too high, and absorption near the edge was often only half the measured."}, "notes": ["If p, d or f levels of Sb form a band edge, spin–orbit coupling mixes them, which can brighten a weak or forbidden transition, though not one that parity forbids, and can shrink the spread between polarisations.", "The onsets rest on HSE06's gap, which is too narrow in such halides, and leave out excitons, which lower a real edge and so take back part of that error. In our tests on five, that gap lay from 1.5 eV under the measured edge of absorption to 0.3 above it.", "Coordinates of k are in the reciprocal axes of the conventional cell.", "The remaining notes are on the crystal's structure and ground state.", "The gap of a halide in r²SCAN is typically 25 to 35% too narrow, by our tests."], "caution": "The crystal's structure or ground state is in some doubt; see the notes after the results.", "structure": {"cell": {"a": 8.797, "b": 5.647, "c": 9.229, "beta": 114.61}, "sites": [["Zn", "4a", 0, 0.238, 0], ["Sb", "4a", 0.2246, 0.2395, 0.7405], ["F", "4a", 0.1389, 0.4099, 0.1988], ["F", "4a", 0.2017, 0.2023, 0.9589], ["F", "4a", 0.3355, 0.3173, 0.5858], ["F", "4a", 0.4047, 0.0273, 0.3334], ["F", "4a", 0.4235, 0.42, 0.8849]], "relaxed_in": "r²SCAN", "starting_structure": "a calculated one from the Alexandria database"}, "values": {"refractive_index_at_long_wavelengths": 1.62, "electronic_permittivity": 2.63, "refractive_index_at_589_nm": 1.65, "refractive_index_at_589_nm_by_polarisation": {"at 42° from a": 1.61, "along b": 1.66, "at 18° from c": 1.67}, "birefringence_at_long_wavelengths": 0.054, "birefringence_at_589_nm": 0.059, "abbe_number": 35, "onset_of_direct_absorption_at_1_per_μm_eV": 5.59, "onset_above_band_gap_eV": 0.21, "onset_of_direct_absorption_at_10_per_μm_eV": 5.71, "direct_absorption_at_589_nm_per_μm": 0, "efficiency_of_an_ideal_solar_cell_0.5_μm_thick_by_direct_absorption_percent": 0.0}, "ground_state": {"method": "r²SCAN", "program": "dft", "energy_above_hull_meV_per_atom": 74, "magnetic_order": "none"}, "notes_on_the_results": {"notes": ["Every transition is moved up by 0.91 eV, which makes the least direct gap 5.46 eV, as in HSE06. The band gap in HSE06 is 5.38 eV, and without phonons nothing is absorbed between the two.", "The transition across r²SCAN's least direct gap, at the zone-boundary point k = (0.5, 0.5, −0.5), is weak: its Kane energy 2|p|²/m is 0.16 eV, as a mean over polarisations. The first transition at that point whose mean Kane energy is 1 eV or more lies 0.20 eV higher.", "Some polarisation reaches 1 per μm at 5.52 eV, and at 5.65 eV all of them do, a spread of 0.13 eV. The first polarisation lies at 43° from c and the last at 6° from a, 66° apart.", "Up to 12 eV, the mean ε₂, smoothed by 0.1 eV, has peaks of 3.2 at 6.5 eV, 3.1 at 8.1 eV and 1.9 at 9.6 eV.", "The remaining notes are on the crystal's structure and ground state.", "Another structure of this formula, one from the Materials Project in space group P2_1/c, lies 39 meV per atom below the crystal."]}, "run_times": {"this_property": ["HSE06 single point with band energies (14 atoms, 30 k-points, bands at 4 k-points): 11 s on 16 vCPUs (AMD EPYC).", "r²SCAN single point with independent-particle optics (14 atoms, 96 k-points, 48-point k-mesh for the optics, 107 bands, k·p interpolation between the k-points): 59 s on 4 vCPUs (Intel Xeon).", "r²SCAN single point with independent-particle optics (14 atoms, 96 k-points, 1 k-point for the optics, 28 empty bands): 38 s on 4 vCPUs (Intel Xeon).", "Together these used 9.4 vCPU-minutes."]}}